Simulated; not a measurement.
{"film": "amorphous InGaZnO₄ of low density (4.75 g/cm³)", "defect": "an oxygen vacancy", "method": "Plane-wave PAW DFT in VASP 6.6.1, with the potentials In_d, Ga_d_GW, Zn, O and H, at 450 eV, in a periodic amorphous cell of about 72 metal atoms, made self-consistent at the one k-point (¼, ¼, ¼). Each run begins with a rough one in PBEsol, which in a charged cell gives a BRMIX warning, as it starts from neutral atoms. Every run is a single point at a structure that r²SCAN relaxed in our DFT code, in a cell that a learned potential had quenched. A defect's structure is a minimum from a search about one site. It needn't be the lowest there, nor its charge the stable one. The cell has one defect for about 100 O, and a uniform background cancels any charge. Its O are matched to the perfect film's by the least movement, which also names any vacant site, and a distance from the defect is from the nearest of that site and its H. r²SCAN and LAK are meta-GGAs, and HSE06 is a screened hybrid. A shift is a core electron's binding energy, as XPS sees it, less its element's mean in the perfect cell. An initial-state shift has no hole, and is that of the depth of r²SCAN's 1s level, for the metals too. A shift with the hole comes from the cost in total energy of taking an electron from one atom's O 1s, In 3d, Ga 2p or Zn 2p shell and out of the cell, while the valence electrons relax, without spin, and the atoms and the other core electrons are held. That cost less the 1s level's depth is set against its mean over eight O, or two atoms of that metal, drawn at random from the perfect cell, and the difference is added to the initial-state shift. A defect's cell is aligned with the perfect one on the levels of the half of the atoms that lie furthest from the defect. The atoms described are any hydroxyl's O, the nearest metal to any H on metal and, where electrons are trapped, the nearby metal or pair of metals whose spheres gain most s electrons in r²SCAN. Beside an H, those must also match the metals that hold the electrons in our DFT code. If that leaves no O or no metal, the most changed one is added, which is that within 4 Å whose 1s level the defect moves most, up or down. In, Ga and Zn count as bonded to O within 2.65, 2.35 and 2.5 Å, and to H within 2.45, 2.2 and 2.25, and H to O within 1.3.", "film's_making": "The film is modelled by 8 cubic, periodic and stoichiometric cells of 168 atoms, with no surface and no hydrogen of their own. A learned potential cooled each from a melt, at 10 K/ps from 1,900 to 700 K, in a swollen box that it then released, which left it less dense, with wider voids. r²SCAN relaxed the cells to zero pressure, though a cube keeps a shear stress of about 1 GPa, and aged them: it put a vacancy (neutral, and +2) or a proton at each O, or a hydride beside each metal atom, relaxed, undid that and relaxed again, and kept any form that was over 0.04 eV lower with no O–O or metal–metal bond. A wider search can still find lower ones. A sputtered or ALD film isn't made so, and its structure may differ.", "known_errors": "An initial-state shift can have the wrong sign beside a defect: in our first 450 or so defects, r²SCAN's hole added 0.4 to 1.0 eV at a hydroxyl, and took 0.3 to 1.0 eV from a metal with trapped electrons, 0.2 ± 0.1 from a hydride's metal and 0.1 ± 0.2 from an O beside a vacancy. Beside a charged defect that was alone, with no free carriers, the shifts would be roughly 0.2 eV higher for each positive charge and lower for each negative one, which can be 100% of them, and that isn't added. The few drawn atoms leave the zero of the shifts with a hole unsure by about 0.04 eV, or 8% of a shift of 0.5 eV. In five defects' cells, a cutoff of 600 eV or four k-points moved r²SCAN's shifts by at most 0.01 eV, or 2% of their mean size. Between gases, such shifts were within about 5% of those of PySCF with all electrons, though each metal had only two or three gases. No larger cell was tried, and no second code has repeated a film.", "lab_check": "Against hydroxyls' measured O 1s shifts in eight crystalline hydroxides and oxyhydroxides, r²SCAN's were 14% (0.16 eV) off on average, mostly too small, which passes our bar of 25%. LAK's and HSE06's were 12% off. In amorphous InGaZnO₄, ZnGa₂O₄ and ZnAl₂O₄, seven separations of O 1s from a metal's line, less the same in that metal's own oxide, were 92% (0.23 eV) off in r²SCAN, which misses that bar, though the sources themselves scatter by 0.1 to 0.3 eV. The shifts of metal–metal bonds in GaSe and InSe had the right sign and were 33% too small, but are too few for a test. No shift at a vacancy or a hydride was checked.", "series": "XPS shifts: oxygen vacancies in amorphous InGaZnO₄ of low density (4.75 g/cm³)", "cell": {"name": "cell 5, site 161", "atoms_with_no_defect": "In24 Ga24 Zn24 O96", "side_Å": 13.77, "film's_density_g/cm³": 4.75}, "charge": "0", "metals_about_the_vacant_site_in_the_perfect_film": "In2Ga", "atoms_within_4_Å_of_the_defect_or_described_below,_by_their_numbers_in_this_cell,_xyz_in_Å": "the vacant site: 0.00 0.00 0.00; Ga 41: 0.34 -0.35 -1.55; In 19: -1.66 -0.66 0.24; In 5: 1.07 -0.02 2.20; O 113: -0.99 -0.36 2.27; O 102: 2.04 0.43 -1.74; O 98: -0.71 0.71 -2.67; O 139: 2.14 1.54 1.43; O 109: 2.17 -1.58 1.35; O 161: 0.35 -2.16 -2.08; O 77: -3.02 0.83 -0.51; O 155: -0.85 -2.99 0.75; Ga 33: -2.18 1.64 -1.96; In 12: 3.34 1.24 -0.28; Zn 49: -0.25 -3.81 -1.02; In 9: 1.10 -3.41 1.69", "atoms": [{"line": "O 1s of atom 139", "is": "the most changed O within 4 Å", "neighbours_(and_how_many_O_each_metal_has)": "Zn at 1.92 Å (4 O), In at 2.04 Å (4 O), In at 2.11 Å (5 O)", "from_the_defect_Å": 3.0, "in_the_perfect_film": "Zn at 1.89 Å (4 O), In at 2.06 Å (5 O), In at 2.10 Å (5 O)", "moved_from_there_Å": 0.1, "initial-state_shift_in_r²SCAN_eV": 0.13, "of_which_the_change_from_the_perfect_film_eV": 0.35, "shift_with_the_hole_eV": {"r²SCAN": -0.1, "LAK": -0.12, "HSE06": -0.08}}, {"line": "In 3d of atom 19", "is": "a metal with a share of the trapped electrons", "neighbours": "O at 2.16, 2.16, 2.32 and 2.52 Å; nearest metal Ga at 2.70 Å", "from_the_defect_Å": 1.8, "in_the_perfect_film": "O at 2.07, 2.09, 2.10, 2.23 and 2.37 Å; nearest metal Ga at 2.90 Å", "moved_from_there_Å": 0.35, "s_electrons_gained_in_r²SCAN": 0.14, "initial-state_shift_in_r²SCAN_eV": 0.64, "of_which_the_change_from_the_perfect_film_eV": 0.14, "shift_with_the_hole_eV": {"r²SCAN": 0.14, "LAK": 0.18, "HSE06": 0.11}}, {"line": "Ga 2p of atom 41", "is": "a metal with a share of the trapped electrons", "neighbours": "O at 1.87, 1.88 and 1.89 Å; nearest metal In at 2.70 Å", "from_the_defect_Å": 1.62, "in_the_perfect_film": "O at 1.82, 1.84, 1.85 and 1.87 Å; nearest metal Ga at 3.21 Å", "moved_from_there_Å": 0.3, "s_electrons_gained_in_r²SCAN": 0.07, "initial-state_shift_in_r²SCAN_eV": 0.32, "of_which_the_change_from_the_perfect_film_eV": 0.48, "shift_with_the_hole_eV": {"r²SCAN": -0.22, "LAK": -0.25, "HSE06": -0.22}}], "other_atoms_within_4_Å": {"columns": "the atom (and its neighbours), its distance from the defect in Å, its initial-state shift in r²SCAN, and the change in that from the perfect film, in eV", "rows": ["In 5 (4 O, was 5 O) 2.45 0.48 0.47", "O 113 (In2Ga) 2.50 0.38 0.31", "O 102 (InGa2) 2.72 0.33 0.14", "O 98 (InGa2) 2.85 -0.09 -0.04", "O 109 (In2Ga) 3.01 0.28 0.30", "O 161 (Ga2Zn) 3.02 0.10 -0.07", "O 77 (InGaZn) 3.18 0.07 -0.29", "O 155 (In2GaZn) 3.20 0.23 -0.21", "Ga 33 (4 O) 3.36 -0.28 -0.10", "In 12 (5 O) 3.57 -0.09 0.10", "Zn 49 (4 O) 3.95 -0.31 -0.11", "In 9 (5 O) 3.96 0.01 -0.03"]}, "initial-state_shifts_in_r²SCAN_of_the_cell's_95_O": {"mean_change_from_the_perfect_film_of_the_8_within_4_Å_eV": 0.06, "greatest_eV": {"here": 0.88, "at_the_same_sites_in_the_perfect_film": 0.91}, "number_over_+0.8_eV": {"here": 2, "at_the_same_sites_in_the_perfect_film": 2}}, "mean_seconds_for_one_hole_on_16_vCPUs,_with_the_last_two_starting_from_r²SCAN's_orbitals": {"the start in PBEsol": 261, "r²SCAN": 436, "LAK": 565, "HSE06": 2754}, "run_times": ["r²SCAN ground state, with core levels and field gradients, in VASP, 2 runs (167 to 168 atoms): 758 to 880 s each on 16 vCPUs (AMD EPYC, Intel Xeon).", "single points with a core hole in r²SCAN, then LAK, then HSE06, in VASP, 3 runs (167 atoms): 3,954 to 4,062 s each on 16 vCPUs (AMD EPYC).", "LAK ground state, with core levels and field gradients, in VASP (167 atoms): 662 s on 16 vCPUs (Intel Xeon).", "HSE06 ground state, with core levels and field gradients, in VASP (167 atoms): 3,136 s on 16 vCPUs (Intel Xeon)."]}